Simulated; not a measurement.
{"formula": "InVF4", "space_group": "C2/c", "property": "orbital make-up of the electronic states", "method": {"name": "r²SCAN+U (U = 1 eV on V), with Löwdin's projections of the states", "program": "our DFT code", "known_error": "In our tests on eleven compounds of Cr to Ni, VASP's U, which acts on other orbitals than our DFT code's, gave the d states 1 to 9 points more of the valence edge, in one made the lowest empty state another band's, and moved the d states' centre up by up to 0.4 eV and the anion's p down by up to 0.6 in the five where those were compared, while another choice of orbitals often changes a share by 10 to 60% of itself."}, "notes": ["Our DFT code projects the states on free atoms' orbitals, made orthogonal by Löwdin's method, and our own script averages over energy, so counts and shares are approximate.", "A shell's centre is the mean energy of the middle 80% of its filled states, over all its element's atoms, and its marks are the means around their 10% and 90% points. Its count includes its share of the bonds, so a formally empty shell has one too.", "What a shell has below the lowest energy that is counted, as in the 2s bands of N, O and F, is left out, so its count can be short.", "Energies are from the valence-band top, and states are counted down to −12 eV, or −17 for In 5s. A shell may have gaps between its marks, so its centre is a mean and needn't be a level. Weight in a distant band can pull a mark far out, and the centre too.", "The U lowers the filled states of the shell that it acts on and raises the empty ones, so these figures depend on its size.", "The shares of the highest filled and the lowest empty state are means over any states that are degenerate with them. Those within 0.3 eV can differ, since a flatter band nearby can outweigh that state.", "The rest of the states lies in shells that aren't named, such as most elements' outer s, or in no orbital, as between the atoms. Most metals' empty p shells aren't projected on, so their neighbours' counts and shares take in part of that weight.", "These states are calculated without spin–orbit coupling, which would split In 5p.", "The remaining notes are on the crystal's structure and ground state.", "In our tests on five chlorides and bromides, the gap in r²SCAN with a U was up to 1.5 eV too narrow. We have tested no fluoride, whose gap may be several eV too narrow.", "r²SCAN+U can choose the wrong magnetic order, or give one to a crystal that really has none."], "caution": "The crystal's structure or ground state is in some doubt; see the notes after the results.", "values": {"filled_shells": {"In 5s": {"electrons_per_atom": 1.7, "centre_eV": -2.03, "lower_mark_eV": -6.5, "upper_mark_eV": -0.4}, "In 5p": {"electrons_per_atom": 0.6, "centre_eV": -4.33, "lower_mark_eV": -6.8, "upper_mark_eV": -1.1}, "V 3d": {"electrons_per_atom": 2.9, "centre_eV": -3.05, "lower_mark_eV": -7.0, "upper_mark_eV": -0.7}, "F 2p": {"electrons_per_atom": 5.6, "centre_eV": -5.52, "lower_mark_eV": -7.0, "upper_mark_eV": -4.3}}, "shares_within_0.3_eV_of_the_valence_band_top_percent": {"In 5s": 67, "F 2p": 15, "V 3d": 13, "In 5p": 3, "the rest": 1}, "shares_within_0.3_eV_of_the_conduction_band_bottom_percent": {"V 3d": 87, "F 2p": 11, "In 5p": 1, "the rest": 1}, "shares_of_the_highest_filled_state_percent": {"In 5s": 67, "V 3d": 17, "F 2p": 14, "In 5p": 1, "the rest": 1}, "shares_of_the_lowest_empty_state_percent": {"V 3d": 87, "F 2p": 10, "In 5p": 2, "the rest": 1}}, "structure": {"cell": {"a": 13.287, "b": 5.118, "c": 5.466, "beta": 107.52}, "sites": [["In", "4e", 0, 0.2329, 0.25], ["V", "4c", 0.25, 0.25, 0], ["F", "8f", 0.1106, 0.3847, 0.9284], ["F", "8f", 0.2089, 0.0555, 0.6817]], "relaxed_in": "r²SCAN+U (U = 1 eV on V)", "starting_structure": "a calculated one from the Alexandria database"}, "ground_state": {"method": "r²SCAN+U", "program": "our DFT code", "energy_above_hull_meV_per_atom": 0, "magnetic_order": "antiferromagnetic"}, "notes_on_the_results": {"notes": ["The remaining notes are on the crystal's structure and ground state.", "The electrons with a U may settle in several states, and this is the lowest that a search found in this cell."]}, "run_times": {"this_property": ["Our DFT code, r²SCAN+U single point with density of states (12 atoms, 180 k-points, 1,584-point k-mesh for the density of states, spin-polarised): 88 s on 16 vCPUs (AMD EPYC)."]}}